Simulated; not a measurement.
{"formula": "LaPdAl3", "space_group": "I4mm", "property": "vacancy", "of": {"defect": "La vacancy", "charge": 0}, "method": {"name": "r²SCAN supercell, relaxed in a fixed cell", "program": "dft", "known_error": "In 25 pure metals the vacancy's energy was 0.3 eV from the measured one on average and up to 1.1 eV off; no alloy or metallic compound was checked, and of magnetic compounds only two oxides, whose O vacancies were 0.3 and 0.9 eV too high."}, "notes": ["It is in a supercell of 50 atoms that repeats every 9.7 Å.", "In the compound the chemical potential of La is at most its element's, and wherever it is lower, the vacancy costs less by as much."], "values": {"formation_energy_with_its_atom_put_in_its_element_eV": 4.47, "the_same_with_no_atom_moved_eV": 4.57, "element_as": "double hcp La (space group P6_3/mmc)", "change_of_net_moment_muB": 0.0}, "structure": {"cell": {"a": 4.352, "c": 10.799}, "sites": [["La", "2a", 0, 0, 0], ["Pd", "2a", 0, 0, 0.3594], ["Al", "2a", 0, 0, 0.5904], ["Al", "4b", 0, 0.5, 0.244]], "relaxed_in": "r²SCAN", "starting_structure": "a calculated one from the Alexandria database"}, "ground_state": {"method": "r²SCAN", "program": "dft", "energy_above_hull_meV_per_atom": 0, "magnetic_order": "none"}, "notes_on_the_results": {"notes": ["Relaxing moves the nearest atoms: 12 Al by between 0.11 Å inwards and 0.02 Å outwards; 4 Pd by 0.01 Å outwards.", "A learned potential (PET-OMat) gave DFT its first guess, and found no other low minimum by pushing the atoms around this vacancy."]}, "run_times": {"this_property": ["The learned potential PET-OMat, relaxations of a supercell with a vacancy (49 atoms, 1 defect position): 27 s on 16 vCPUs (AMD EPYC).", "r²SCAN relaxation in a fixed cell, 2 runs (18 k-points): 53 s (50 atoms, 5 steps) and 56 s (49 atoms, 4 steps) on 16 vCPUs (Intel Xeon).", "r²SCAN single point, 5 runs: from 28 s (5 atoms, 1,440 k-points) to 3.1 min (49 atoms, 144 k-points) on 16 vCPUs (Intel Xeon), summing to 6.9 min.", "r²SCAN single point (5 atoms, 180 k-points): 16 s on 4 vCPUs (Intel Xeon).", "Together these used 2.5 vCPU-hours.", "Its runs, timed or not, include those on the perfect crystal, but not any shared ones behind its element's energy."]}}